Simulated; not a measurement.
{"formula": "LaIn2Sn2", "space_group": "Cmcm", "property": "plasma frequency and Fermi velocity", "method": {"name": "r²SCAN", "program": "The DFT code and BoltzTraP2 26.3.1", "known_error": "In our tests on 28 metals, its plasma frequencies missed the measured ones by 13% in the median and were mostly too high, most of all in the magnets Fe and FeSn, at 1.7 and 2.6 times the measured."}, "notes": ["BoltzTraP2 interpolated the bands from 6206 irreducible k-points. The sums over the Fermi surface are at 300 K, without spin–orbit coupling. The plasma frequency is Drude's, unscreened. All electrons are taken to have one mean free path λ, which isn't calculated. Correlations that make electrons heavier are left out.", "The remaining notes are on the crystal's structure and ground state.", "r²SCAN puts grey tin, the reference for Sn, about 0.1 eV per atom too far below white tin, the metal (against the real difference in Mehl et al., arXiv:2010.07168). So a metal's formation energy can be about 0.1 eV too high for each Sn atom, as our fit to measured intermetallics also finds, with a wide scatter. That changes its energy above the hull only where elemental Sn is a competing phase."], "structure": {"cell": {"a": 4.662, "b": 25.314, "c": 4.638}, "sites": [["La", "4c", 0, 0.1479, 0.25], ["In", "4c", 0, 0.5456, 0.25], ["In", "4c", 0, 0.9557, 0.25], ["Sn", "4c", 0, 0.3582, 0.25], ["Sn", "4c", 0, 0.7494, 0.25]], "relaxed_in": "r²SCAN", "starting_structure": "a calculated one from the Alexandria database"}, "values": {"plasma_frequency_eV": 5.26, "rms_fermi_velocity_1e5_m_per_s": 6.8, "resistivity_times_mean_free_path_1e-16_ohm_m2": 13.4, "lowest_plasma_frequency_eV": 4.57, "highest_plasma_frequency_eV": 5.8, "resistivity_times_mean_free_path_along_best_axis_1e-16_ohm_m2": 11.5, "resistivity_times_mean_free_path_along_worst_axis_1e-16_ohm_m2": 15.6}, "ground_state": {"method": "r²SCAN", "program": "dft", "energy_above_hull_meV_per_atom": 82, "magnetic_order": "none"}, "notes_on_the_results": {"notes": ["The plasma frequency is 5.80 eV along c, 5.33 along a and 4.57 along b, with a root mean square of 5.26. On their own k-mesh, these sums have 0.63 states per eV and atom at the Fermi level.", "The resistivity times λ is 11.5 × 10⁻¹⁶ Ω m² along c, 13.6 along a and 15.6 along b, with a harmonic mean of 13.4."]}, "run_times": {"this_property": ["r²SCAN single point with band energies, 14 runs (10 atoms, 243 k-points): from 24 s (bands at 152 k-points) to 1.8 min (bands at 2,069 k-points) on 16 vCPUs, summing to 11 min.", "BoltzTraP2, band interpolation and Boltzmann transport, 5 runs (10 atoms): from 5 s (8 bands, 152 irreducible k-points) to 46 s (8 bands, 2,415 irreducible k-points) on 4 vCPUs (AMD EPYC), summing to 78 s.", "BoltzTraP2, band interpolation and Boltzmann transport (10 atoms, 8 bands, 6,206 irreducible k-points): 2.3 min on 32 vCPUs (AMD EPYC).", "Together these used 4.3 vCPU-hours."]}}